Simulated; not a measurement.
{"formula": "ZrPd", "space_group": "Cmcm", "property": "surface energy and work function", "of": {"face": "(0 0 1)", "termination": "ZrPd, with ZrPd at 2.17 Å beneath it as cut"}, "method": {"name": "r²SCAN on a slab", "program": "dft", "known_error": "In our r²SCAN tests, work functions were 0.2 eV too low on average and up to 0.7 (37 faces of 16 crystals), and five elements' mean surface energies within 21% of measurement; compounds' are untested."}, "notes": ["The surface stress is rough: in our test on one face of a metal, it went from 0.8 to 1.9 N/m with the mesh and the thickness.", "The cut breaks 22.8 Zr–Pd (2.80 Å), 11.4 Zr–Zr (3.57 Å) and 5.7 Pd–Pd (2.85 Å) bonds per nm², for the two new faces together.", "The slab is bare and stoichiometric. A learned potential (PET-OMat) chose its cut and starting positions, from which r²SCAN relaxed it. A reconstruction may have been missed, and no other thickness was tried."], "structure": {"cell": {"a": 3.369, "b": 10.413, "c": 4.338}, "sites": [["Zr", "4c", 0, 0.1408, 0.25], ["Pd", "4c", 0, 0.4109, 0.25]], "relaxed_in": "r²SCAN", "starting_structure": "a calculated one from the Materials Project", "slab": {"atoms": 16, "thickness_A": 17.4, "surface_cell": {"a": 3.37, "b": 5.47, "gamma": 107.9}}}, "values": {"surface_energy_J_per_m2": 1.84, "work_function_eV": 3.93, "tensile_surface_stress_averaged_over_directions_N_per_m": 1.9, "outer_atoms_move_out_from_slab_middle_A": {"Zr": -0.12, "Pd": -0.07}}, "ground_state": {"method": "r²SCAN", "program": "dft", "energy_above_hull_meV_per_atom": 0, "magnetic_order": "none"}, "run_times": {"this_property": ["The learned potential PET-OMat, first guess at the structure, which DFT may not use (4 atoms): 7 s on 4 vCPUs (Intel Xeon).", "The learned potential PET-OMat, screening and relaxations of candidate slabs, 3 runs (at most 112 atoms): from 25 s (1 face) to 1.9 min (12 faces) on 16 vCPUs, summing to 3.0 min.", "r²SCAN relaxation in a fixed cell, 3 runs (cell with vacuum): from 10 s (12 atoms, 99 k-points, 5 steps) to 32 s (20 atoms, 66 k-points, 4 steps) on 16 vCPUs (AMD EPYC), summing to 69 s.", "r²SCAN single point, 3 runs (cell with vacuum): from 14 s (12 atoms, 221 k-points) to 43 s (20 atoms, 136 k-points) on 16 vCPUs (AMD EPYC), summing to 88 s.", "r²SCAN single point, 3 runs (4 atoms): from 28 s (2,550 k-points) to 73 s (2,720 k-points) on 4 vCPUs (AMD EPYC), summing to 2.4 min.", "Together these used 99 vCPU-minutes.", "These runs were for 3 cuts of its faces together."]}}